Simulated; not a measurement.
{"formula": "Cs6HCl3F2", "space_group": "C2/m", "property": "spin–orbit splittings at the band edges", "method": {"name": "r²SCAN with spin–orbit coupling", "program": "dft", "known_error": "In our tests on 11 semiconductors with no atom heavier than tellurium, r²SCAN's split-off energies were typically 5% under the measured ones (in Carrier and Wei, arXiv:cond-mat/0403409), while its gaps are usually too narrow, and its spin splittings have had only one test against measurement (Sakano et al., arXiv:1205.3005)."}, "notes": ["The bands, and so the gap, were made self-consistent with spin–orbit coupling, with no atom moved.", "The crystal has an inversion, which with time reversal keeps every level twofold, so no band's spins are split.", "Coordinates of k are in the reciprocal axes of the conventional cell.", "The remaining notes are on the crystal's structure and ground state.", "The gap in r²SCAN+rVV10 is typically 20 to 30% too narrow, by our tests."], "values": {"r²SCAN_gap_without_the_coupling_eV": 3.9, "r²SCAN_gap_with_the_coupling_eV": 3.9, "valence_top_at": "near k = (0.58, 0, 0.08)", "conduction_bottom_at": "zone-boundary point k = (0, 1, 0)", "valence_spin_splitting_meV": 0, "valence_spin_splitting_coefficient_α_eV_Å": 0, "conduction_spin_splitting_meV": 0, "conduction_spin_splitting_coefficient_α_eV_Å": 0}, "structure": {"cell": {"a": 7.852, "b": 13.596, "c": 8.033, "beta": 109.01}, "sites": [["Cs", "4i", 0.2725, 0, 0.7894], ["Cs", "8j", 0.2427, 0.1715, 0.2134], ["H", "2a", 0, 0, 0], ["Cl", "2d", 0, 0.5, 0.5], ["Cl", "4h", 0, 0.1626, 0.5], ["F", "4g", 0, 0.3324, 0]], "relaxed_in": "r²SCAN+rVV10", "starting_structure": "a calculated one from the Alexandria database"}, "ground_state": {"method": "r²SCAN+rVV10", "program": "dft", "energy_above_hull_meV_per_atom": 40, "magnetic_order": "none"}, "notes_on_the_results": {"notes": ["Without the coupling, neither edge is a threefold level that lies clear of the other bands, so no split-off energy is given."]}, "run_times": {"this_property": ["r²SCAN single point, 2 runs (12 atoms): 10 s (3×3×3 k-mesh) and 20 s (96 k-points) on 4 vCPUs (Intel Xeon).", "r²SCAN single point with band energies, 3 runs (12 atoms, 3×3×3 k-mesh): from 5 s (bands at 45 k-points) to 12 s (bands at 79 k-points) on 16 vCPUs, summing to 25 s.", "r²SCAN+SOC single point with band energies (12 atoms, 3×3×3 k-mesh, with a search for the band edges over many further k-points): 6 s on 16 vCPUs (AMD EPYC).", "Together these used 10 vCPU-minutes."]}}